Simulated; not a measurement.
{"material": "amorphous SiO₂/largely crystalline HfO₂ with an oxide layer of 75% Na and 25% In", "family": "dipole layers between amorphous silica and largely crystalline hafnia", "design": {"dopant": "In", "codopant": "Na", "share": 75}, "added_cations_1e14_per_cm2": {"In": 1.81, "Na": 5.44}, "method": "Learned potentials made this structure. NEP89 quenched the two films, and PET-MAD relaxed them, and then, with every mass set to 25 u, melted the middle of the stack at 5000 K, held it at 3200 K for 4.5 ps, cooled it to 1400 K in 9 ps and then to 100 K, and relaxed it. r²SCAN at 500 eV (PAW, Γ point, dipole correction) then relaxed it for up to 12 steps, towards 0.12 eV/Å. Atoms tagged 0 stayed where the potentials put them, and those tagged 2 moved as one body. The undoped stacks' and crystalline oxides' values were calculated beforehand in the DFT code, with the same PAW files. A threshold shift is the vacuum step of a blank, which is the same stack with a layer of HfO₂, less this stack's.", "check_against_measurements": "This method missed its check: for six elements, differences between mean shifts were 0.32 V off, where 0.25 was allowed and predicting no change gives 0.44. That supports a large change's direction, and not its size. The other quantities are unchecked. No measured shift was compared for In. No measured shift was compared for Na.", "limits": "There is no silicon channel, gate metal or fixed charge, and the layer was put at the interface by hand. The potentials have no explicit long-range electrostatics. PET-MAD's energies favour large dipoles more than r²SCAN's do, so it probably exaggerates differences between layers. The slab's free faces can set its gap. The melt's height is fixed by an assumed volume for each oxide, which the added thickness mostly repeats.", "note": "This is one small glass. Its step scatters from glass to glass by 0.6 to 1.2 V, depending on the layer, so only the mean of many is a prediction. A state's shares are as the DFT code divides it among the atoms, and another division would give other shares.", "zero_of_the_shifts": "The blank only adds HfO₂ to HfO₂, which should shift nothing, yet its vacuum step lies 0.26 ± 0.05 V from that of the stack with no layer, for an unknown cause. So the zero of these shifts is unsure by about that much, and those from the blank were mostly more negative than the measured ones.", "threshold_shift_of_all_cells_V": {"mean": -1.382, "standard_error": 0.087, "cells": 126, "mean_from_the_stack_with_no_layer": -1.115}, "r2SCAN": {"vacuum_step_hafnia_less_silica_eV": 0.299, "slab_gap_eV": 3.696, "highest_filled_state_shares": {"O": 0.95, "Si": 0.0, "Hf": 0.05, "Na": 0.0, "In": 0.0}, "lowest_empty_state_shares": {"O": 0.68, "Si": 0.18, "Hf": 0.03, "Na": 0.1, "In": 0.02}, "threshold_shift_V": -2.222, "largest_force_left_eV_per_angstrom": 0.618, "dopants": {"In": {"effective_coordination_number": 4.81, "oxygen_bond_angstrom": 2.11, "share_of_its_oxygens_on_Si": 0.1, "share_of_its_oxygens_on_Hf": 0.9}, "Na": {"effective_coordination_number": 4.24, "oxygen_bond_angstrom": 2.383, "share_of_its_oxygens_on_Si": 0.5, "share_of_its_oxygens_on_Hf": 0.58}}, "Si_O_Si_bridges": 47, "oxygens_on_one_Si": 4, "O_O_bonds": 0}, "structure_from_the_learned_potentials": {"cell_angstrom": [10.5, 10.5, 28.0], "elements": "O O O O O Si O Si O O O O Si O Si O Si O Si O O O O Si O Si Si Si O Si O O O Si O Si Si O Si Si O O Si O O Si O Si O O O O O O O Si Si O O O O Si O O O O O O Si O O Si O O O O Hf O Hf Hf Hf Hf O O O O O O O Hf O O O O O O Hf O Hf Hf O O O O O O Hf O O O O Hf O Hf O O O Hf O Hf O O O O Hf O O O O O Hf Hf Hf O O Hf Hf O O Hf O Hf Hf Hf Na In O Na Na O In O Na O Na O Na O", "tags": "11101000101010011001111111101001000111111101001000110011101000000100001011211122222121222121112122121111212211212121222222112212221211111211211211111111111111", "positions_angstrom": [[4.052, 1.979, 9.874], [2.896, 7.844, 9.824], [5.449, 5.41, 11.655], [7.817, 4.798, 7.828], [9.758, 7.186, 11.67], [1.522, 1.25, 6.077], [5.402, 3.393, 7.571], [4.64, 0.647, 6.208], [6.322, 9.51, 12.43], [2.52, 8.545, 5.257], [4.153, 4.74, 9.578], [1.077, 5.396, 6.558], [4.293, 0.538, 9.188], [9.558, 6.74, 7.789], [8.636, 4.002, 6.672], [9.341, 1.053, 9.112], [2.482, 7.813, 11.62], [3.071, 0.876, 5.963], [10.462, 2.067, 8.431], [3.949, 8.422, 12.185], [1.236, 8.927, 11.226], [7.682, 6.777, 9.778], [4.939, 1.254, 12.166], [8.618, 6.254, 11.075], [10.013, 1.324, 11.642], [10.296, 8.736, 11.972], [6.046, 0.256, 11.457], [1.106, 8.886, 5.975], [0.699, 3.438, 12.397], [4.436, 5.568, 5.576], [0.708, 10.421, 5.514], [0.693, 2.73, 9.756], [4.964, 9.688, 5.575], [10.241, 6.297, 6.37], [1.336, 2.779, 5.472], [5.224, 8.565, 13.179], [3.986, 4.98, 11.157], [7.43, 0.969, 11.013], [3.699, 2.051, 11.466], [8.977, 0.576, 10.647], [2.89, 6.075, 11.474], [9.389, 5.174, 10.065], [2.011, 4.146, 6.104], [9.194, 9.525, 11.013], [1.316, 8.785, 7.601], [4.153, 4.334, 8.056], [2.203, 1.463, 11.654], [5.995, 3.208, 6.047], [0.04, 7.7, 5.592], [4.352, 5.691, 7.197], [7.866, 5.618, 12.324], [4.958, 9.097, 14.662], [7.597, 3.036, 5.941], [9.241, 5.176, 5.702], [2.894, 10.3, 9.005], [0.792, 2.257, 11.326], [6.373, 5.653, 12.967], [9.753, 3.099, 7.413], [5.918, 7.12, 13.467], [5.626, 4.54, 5.182], [3.855, 8.33, 7.496], [4.02, 8.399, 5.866], [4.667, 7.1, 5.13], [5.421, 1.825, 5.443], [1.115, 1.322, 7.622], [5.316, 10.162, 10.114], [2.792, 3.655, 7.457], [5.012, 0.698, 7.793], [2.661, 8.774, 8.518], [3.067, 4.83, 5.062], [3.652, 3.595, 11.934], [8.626, 5.834, 8.758], [10.291, 8.456, 16.628], [1.993, 8.453, 18.704], [2.193, 2.057, 22.936], [2.364, 5.692, 19.329], [3.69, 9.608, 18.886], [6.28, 4.635, 14.187], [7.443, 8.454, 22.51], [2.191, 5.868, 21.414], [0.442, 8.456, 22.512], [0.443, 3.204, 22.512], [7.443, 6.981, 21.122], [1.956, 2.338, 15.248], [0.442, 9.706, 20.927], [6.938, 3.035, 16.916], [0.443, 1.733, 21.122], [5.694, 7.309, 22.936], [0.443, 4.456, 20.929], [5.603, 9.107, 16.533], [9.19, 9.748, 22.883], [9.26, 8.402, 18.963], [5.647, 5.489, 19.297], [9.138, 6.415, 15.35], [9.191, 2.057, 22.935], [9.084, 5.749, 19.302], [3.943, 8.454, 22.513], [7.441, 1.732, 21.121], [5.716, 1.679, 17.761], [5.692, 5.868, 21.414], [0.49, 5.927, 17.44], [3.718, 5.363, 17.044], [4.077, 2.709, 17.32], [4.272, 0.106, 17.157], [2.192, 7.308, 22.938], [9.158, 0.418, 19.177], [5.691, 0.619, 21.411], [9.192, 7.307, 22.937], [5.697, 0.084, 19.3], [4.359, 8.072, 17.709], [3.94, 4.454, 20.93], [0.343, 9.674, 18.523], [7.442, 9.705, 20.926], [2.438, 6.815, 17.513], [3.94, 9.704, 20.928], [5.781, 2.957, 19.26], [2.19, 9.749, 22.886], [2.192, 0.619, 21.412], [0.443, 6.982, 21.123], [9.192, 0.62, 21.41], [5.692, 2.058, 22.936], [5.692, 4.5, 22.888], [9.257, 3.341, 18.48], [1.7, 7.415, 13.04], [7.442, 3.204, 22.512], [3.942, 1.732, 21.123], [10.182, 8.972, 13.564], [3.942, 6.981, 21.126], [7.44, 4.455, 20.929], [2.189, 4.499, 22.889], [7.391, 4.29, 18.771], [9.192, 5.868, 21.413], [7.657, 9.647, 18.842], [6.97, 0.146, 17.06], [7.562, 5.55, 17.222], [0.39, 7.359, 14.826], [3.989, 4.315, 18.77], [9.192, 4.498, 22.885], [2.206, 0.441, 19.219], [0.666, 3.523, 14.425], [5.693, 9.75, 22.885], [0.32, 4.464, 18.85], [9.043, 6.982, 17.452], [3.942, 3.204, 22.513], [3.27, 6.401, 14.332], [7.954, 4.519, 15.51], [2.143, 7.652, 15.748], [4.513, 3.78, 15.468], [9.026, 1.691, 16.973], [7.194, 8.185, 17.427], [2.199, 1.759, 17.292], [0.582, 0.517, 17.076], [0.874, 10.425, 14.969], [1.091, 5.381, 14.53], [5.289, 7.57, 9.515], [9.392, 3.139, 15.09], [0.812, 5.543, 12.02], [1.934, 3.317, 18.602]]}, "structure_after_r2SCAN": {"cell_angstrom": [10.5, 10.5, 28.0], "elements": "O O O O O Si O Si O O O O Si O Si O Si O Si O O O O Si O Si Si Si O Si O O O Si O Si Si O Si Si O O Si O O Si O Si O O O O O O O Si Si O O O O Si O O O O O O Si O O Si O O O O Hf O Hf Hf Hf Hf O O O O O O O Hf O O O O O O Hf O Hf Hf O O O O O O Hf O O O O Hf O Hf O O O Hf O Hf O O O O Hf O O O O O Hf Hf Hf O O Hf Hf O O Hf O Hf Hf Hf Na In O Na Na O In O Na O Na O Na O", "tags": "11101000101010011001111111101001000111111101001000110011101000000100001011211122222121222121112122121111212211212121222222112212221211111211211211111111111111", "positions_angstrom": [[4.027, 2.039, 9.84], [2.833, 7.777, 9.771], [5.684, 5.33, 11.403], [7.817, 4.798, 7.828], [9.9, 7.241, 11.411], [1.522, 1.25, 6.077], [5.402, 3.393, 7.571], [4.64, 0.647, 6.208], [6.292, 9.752, 12.563], [2.52, 8.545, 5.257], [4.016, 4.818, 9.554], [1.077, 5.396, 6.558], [4.326, 0.581, 9.213], [9.558, 6.74, 7.789], [8.636, 4.002, 6.672], [9.378, 1.056, 9.133], [2.519, 8.12, 11.45], [3.071, 0.876, 5.963], [10.462, 2.067, 8.431], [3.879, 8.839, 12.054], [1.331, 9.288, 11.04], [7.709, 6.83, 9.738], [5.0, 1.47, 12.128], [8.679, 6.341, 11.035], [10.064, 1.412, 11.657], [10.547, 8.707, 11.948], [6.104, 0.432, 11.493], [1.106, 8.886, 5.975], [0.604, 3.642, 12.274], [4.436, 5.568, 5.576], [0.708, 10.421, 5.514], [0.714, 2.783, 9.711], [4.964, 9.688, 5.575], [10.241, 6.297, 6.37], [1.336, 2.779, 5.472], [5.13, 8.741, 13.093], [4.107, 5.108, 11.141], [7.522, 1.041, 11.046], [3.715, 2.205, 11.444], [9.064, 0.574, 10.692], [3.234, 6.321, 11.678], [9.352, 5.16, 10.061], [2.011, 4.146, 6.104], [9.304, 9.55, 11.054], [1.316, 8.785, 7.601], [4.153, 4.334, 8.056], [2.22, 1.649, 11.68], [5.995, 3.208, 6.047], [0.04, 7.7, 5.592], [4.352, 5.691, 7.197], [7.94, 5.862, 12.36], [4.714, 9.041, 14.61], [7.597, 3.036, 5.941], [9.241, 5.176, 5.702], [2.966, 10.268, 9.035], [0.794, 2.384, 11.303], [6.374, 5.8, 12.806], [9.753, 3.099, 7.413], [5.784, 7.277, 13.052], [5.626, 4.54, 5.182], [3.855, 8.33, 7.496], [4.02, 8.399, 5.866], [4.667, 7.1, 5.13], [5.421, 1.825, 5.443], [1.115, 1.322, 7.622], [5.398, 10.284, 10.148], [2.792, 3.655, 7.457], [5.012, 0.698, 7.793], [2.661, 8.774, 8.518], [3.067, 4.83, 5.062], [3.67, 3.746, 11.901], [8.626, 5.834, 8.758], [9.716, 8.797, 16.561], [1.457, 8.875, 18.632], [1.643, 2.48, 22.86], [1.814, 6.093, 19.244], [3.148, 10.042, 18.814], [6.104, 4.878, 14.066], [6.893, 8.877, 22.433], [1.641, 6.291, 21.338], [-0.108, 8.878, 22.436], [-0.107, 3.627, 22.435], [6.893, 7.404, 21.045], [1.455, 2.644, 15.151], [-0.108, 10.129, 20.851], [6.409, 3.39, 16.801], [-0.107, 2.156, 21.046], [5.144, 7.732, 22.859], [-0.107, 4.879, 20.853], [5.096, 9.45, 16.504], [8.64, 10.171, 22.807], [8.716, 8.828, 18.912], [5.103, 5.886, 19.221], [8.559, 6.714, 15.374], [8.642, 2.48, 22.859], [8.541, 6.168, 19.218], [3.393, 8.877, 22.436], [6.892, 2.154, 21.045], [5.175, 2.067, 17.659], [5.142, 6.291, 21.337], [-0.015, 6.352, 17.318], [3.24, 5.78, 17.001], [3.552, 3.122, 17.233], [3.742, 0.48, 17.039], [1.642, 7.73, 22.862], [8.614, 0.848, 19.103], [5.141, 1.042, 21.335], [8.642, 7.73, 22.861], [5.14, 0.496, 19.211], [3.825, 8.47, 17.686], [3.39, 4.877, 20.854], [-0.19, 10.082, 18.498], [6.892, 10.128, 20.85], [1.966, 7.235, 17.465], [3.39, 10.127, 20.852], [5.254, 3.338, 19.168], [1.64, 10.172, 22.81], [1.642, 1.042, 21.336], [-0.107, 7.405, 21.046], [8.642, 1.042, 21.334], [5.142, 2.481, 22.86], [5.142, 4.923, 22.812], [8.738, 3.805, 18.295], [1.462, 7.669, 12.615], [6.892, 3.626, 22.436], [3.392, 2.155, 21.046], [10.077, 9.012, 13.498], [3.392, 7.404, 21.049], [6.89, 4.878, 20.852], [1.639, 4.922, 22.812], [6.837, 4.681, 18.722], [8.643, 6.291, 21.337], [7.122, 10.077, 18.791], [6.439, 0.509, 16.985], [6.952, 5.922, 17.167], [-0.176, 7.599, 14.969], [3.448, 4.705, 18.709], [8.642, 4.92, 22.809], [1.675, 0.868, 19.143], [0.249, 3.834, 14.267], [5.143, 10.172, 22.809], [-0.194, 4.904, 18.75], [8.423, 7.369, 17.449], [3.392, 3.626, 22.437], [2.78, 6.755, 14.207], [7.6, 4.787, 15.56], [1.67, 8.002, 15.66], [4.453, 4.41, 15.603], [8.54, 2.033, 16.881], [6.64, 8.555, 17.434], [1.673, 2.148, 17.181], [0.066, 0.86, 17.014], [0.372, 10.665, 14.924], [0.614, 5.724, 14.384], [5.5, 7.764, 9.722], [9.0, 3.439, 14.981], [1.013, 5.676, 11.755], [1.376, 3.721, 18.477]]}, "run_times": ["melt and quench of 2 cells with the learned potential PET-MAD, 64 runs (158 atoms): 2,750 to 7,012 s each on 4 vCPUs (AMD EPYC, Intel Xeon).", "r²SCAN relaxation, 126 runs (158 atoms): 117 to 786 s each on 16 vCPUs (AMD EPYC, Intel Xeon).", "HSE06 single point, 4 runs (158 atoms): 365 to 646 s each on 16 vCPUs (AMD EPYC)."]}